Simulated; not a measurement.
{"formula": "AgAlSi3O8", "space_group": "P-1", "property": "phonon spectrum", "method": {"name": "harmonic phonons by finite displacements in r²SCAN", "program": "The DFT code for the forces and phonopy 4.13 for the interpolation, with our own scripts for the force constants and sums", "known_error": "In our tests of r²SCAN on insulators without moments, the highest optical frequency at Γ, without any longitudinal shift, was typically 1.3% from the measured one (91 crystals) and the entropy at 298 K 1.2% (62), with nine in ten within about 6 and 4%, but one soft polar mode was 30% too low."}, "notes": ["The force constants are from frozen waves at 8 distinct wavevectors, on a superlattice that is at least 14 Å across.", "The LO–TO splitting is from Born charges and ε∞ found by perturbation theory with r²SCAN.", "The optical frequencies at Γ are without the shift of the longitudinal modes.", "The sums over the modes are given whether or not the crystal survives to each temperature, and leave out anharmonicity and thermal expansion.", "An instability between the calculated wavevectors could be missed, as could a weak one to a uniform strain.", "The Debye temperature is that of a Debye spectrum with the same mean frequency, and can lie far from the usual one, which rests on the sound waves.", "The dispersion's lines are in the reciprocal axes of the conventional cell, and run from Γ up to the wave that doubles the primitive cell. A point with * is interpolated, which is least sure for the lowest branches, and can make a real mode imaginary. At ζ = 0 the longitudinal modes have their shift for that direction.", "Wavevectors q are in the reciprocal axes of the conventional cell.", "The remaining notes are on the crystal's structure and ground state.", "r²SCAN puts Cu's and Ag's filled d levels too high, so such a compound's gap is typically 0.8 to 1.5 eV too narrow, and can close."], "values": {"has_imaginary_modes": false, "highest_frequency_cm-1": 1219, "optical_frequencies_at_gamma_cm-1": [30, 43, 60, 72, 75, 86, 99, 102, 112, 126, 146, 157, 159, 167, 172, 180, 202, 212, 242, 245, 255, 256, 270, 286, 299, 304, 319, 324, 328, 340, 359, 376, 388, 389, 402, 404, 406, 417, 442, 450, 473, 474, 482, 498, 516, 562, 575, 606, 624, 634, 637, 704, 715, 732, 747, 750, 762, 778, 805, 976, 977, 1008, 1012, 1015, 1022, 1037, 1042, 1062, 1090, 1096, 1099, 1125, 1136, 1161, 1170], "highest_longitudinal_frequency_at_gamma_cm-1": 1219, "frequencies_at_zone_boundary_cm-1": {"q = (0, 1/2, 1/2)": [28, 35, 58, 66, 69, 70, 80, 86, 96, 99, 106, 117, 140, 149, 159, 166, 167, 172, 190, 207, 227, 244, 249, 257, 260, 268, 282, 293, 306, 317, 334, 336, 349, 361, 362, 373, 374, 379, 405, 409, 419, 424, 455, 460, 478, 494, 508, 552, 558, 566, 599, 625, 634, 662, 709, 716, 725, 741, 766, 772, 784, 808, 974, 983, 1016, 1016, 1023, 1033, 1044, 1057, 1069, 1088, 1094, 1117, 1135, 1158, 1160, 1182], "q = (1/2, 0, 0)": [28, 34, 48, 55, 60, 72, 72, 88, 94, 100, 114, 122, 125, 144, 145, 149, 159, 164, 184, 189, 211, 232, 245, 246, 255, 278, 286, 292, 314, 321, 334, 337, 344, 373, 376, 392, 394, 399, 406, 410, 434, 441, 451, 465, 480, 487, 494, 532, 534, 577, 597, 620, 671, 685, 689, 704, 726, 727, 760, 768, 778, 803, 980, 985, 1011, 1015, 1021, 1029, 1035, 1057, 1062, 1096, 1099, 1119, 1124, 1149, 1165, 1209], "q = (0, 0, 1/2)": [29, 32, 50, 63, 69, 71, 80, 80, 99, 102, 103, 124, 125, 133, 152, 162, 176, 178, 197, 205, 213, 232, 233, 260, 265, 291, 293, 294, 305, 306, 321, 338, 343, 352, 364, 376, 377, 397, 398, 411, 424, 430, 439, 471, 480, 491, 500, 501, 592, 608, 625, 630, 632, 665, 696, 718, 724, 734, 755, 760, 775, 809, 976, 981, 1008, 1015, 1018, 1029, 1035, 1059, 1071, 1072, 1103, 1118, 1128, 1170, 1179, 1182], "q = (1/2, 0, 1/2)": [29, 34, 43, 55, 59, 71, 85, 87, 91, 100, 109, 113, 118, 142, 159, 165, 170, 186, 194, 203, 218, 237, 242, 243, 257, 277, 280, 280, 303, 328, 330, 340, 340, 361, 368, 384, 400, 410, 412, 414, 424, 437, 444, 477, 480, 492, 495, 516, 534, 572, 596, 604, 680, 690, 707, 714, 727, 730, 745, 753, 773, 812, 985, 987, 1011, 1013, 1025, 1033, 1035, 1060, 1064, 1081, 1099, 1118, 1132, 1148, 1168, 1206], "q = (0, 1/2, 0)": [29, 32, 45, 68, 69, 70, 86, 91, 103, 106, 119, 119, 139, 140, 151, 151, 166, 176, 183, 195, 215, 222, 234, 253, 265, 268, 292, 298, 318, 322, 322, 343, 345, 358, 359, 373, 385, 390, 403, 411, 432, 436, 451, 460, 482, 483, 496, 519, 595, 605, 617, 622, 634, 642, 699, 724, 738, 741, 745, 774, 777, 796, 977, 977, 1012, 1013, 1016, 1033, 1035, 1058, 1069, 1090, 1104, 1112, 1134, 1142, 1186, 1189], "q = (1/2, 1/2, 0)": [29, 29, 43, 45, 62, 66, 83, 91, 97, 103, 107, 115, 131, 139, 145, 162, 174, 180, 204, 208, 211, 221, 246, 251, 264, 265, 272, 303, 306, 312, 325, 331, 352, 361, 370, 380, 394, 398, 413, 419, 445, 457, 460, 464, 477, 485, 491, 515, 547, 555, 589, 614, 681, 684, 694, 707, 726, 733, 760, 776, 779, 799, 976, 979, 1016, 1018, 1019, 1031, 1042, 1057, 1066, 1080, 1109, 1123, 1133, 1139, 1182, 1191], "q = (1/2, 1/2, 1/2)": [30, 31, 33, 52, 68, 77, 78, 106, 106, 113, 120, 124, 131, 141, 150, 157, 164, 187, 209, 212, 218, 228, 247, 248, 258, 267, 278, 293, 295, 311, 331, 335, 350, 363, 366, 379, 391, 396, 406, 414, 436, 445, 452, 462, 486, 491, 513, 526, 533, 550, 587, 615, 673, 692, 693, 699, 727, 732, 752, 775, 789, 809, 975, 985, 1019, 1019, 1030, 1031, 1038, 1044, 1058, 1096, 1110, 1118, 1133, 1152, 1170, 1182]}, "dispersion_cm-1": {"(ζ, 0, 0)": {"ζ = 0": [0, 0, 0, 30, 48, 60, 72, 75, 86, 99, 103, 115, 126, 146, 157, 159, 167, 172, 180, 202, 212, 242, 245, 255, 256, 270, 286, 300, 304, 319, 325, 330, 340, 372, 377, 389, 402, 403, 406, 408, 421, 442, 450, 474, 477, 482, 498, 517, 575, 580, 610, 624, 637, 637, 704, 717, 739, 747, 751, 762, 778, 805, 976, 987, 1008, 1015, 1018, 1024, 1037, 1062, 1089, 1095, 1096, 1100, 1125, 1148, 1161, 1213], "ζ = 1/4*": [26, 32, 32, 46, 64, 72, 81, 88, 93, 100, 108, 114, 124, 135, 143, 149, 162, 177, 181, 192, 215, 235, 242, 249, 257, 275, 285, 300, 315, 317, 323, 333, 347, 371, 377, 391, 395, 406, 407, 410, 421, 441, 452, 470, 478, 484, 496, 522, 558, 581, 600, 615, 655, 667, 698, 709, 733, 738, 758, 763, 778, 805, 978, 986, 1010, 1017, 1019, 1025, 1036, 1061, 1071, 1094, 1099, 1113, 1124, 1148, 1163, 1211], "ζ = 1/2": [28, 34, 48, 55, 60, 72, 72, 88, 94, 100, 114, 122, 125, 144, 145, 149, 159, 164, 184, 189, 211, 232, 245, 246, 255, 278, 286, 292, 314, 321, 334, 337, 344, 373, 376, 392, 394, 399, 406, 410, 434, 441, 451, 465, 480, 487, 494, 532, 534, 577, 597, 620, 671, 685, 689, 704, 726, 727, 760, 768, 778, 803, 980, 985, 1011, 1015, 1021, 1029, 1035, 1057, 1062, 1096, 1099, 1119, 1124, 1149, 1165, 1209]}, "(0, ζ, 0)": {"ζ = 0": [0, 0, 0, 30, 46, 60, 72, 76, 86, 99, 106, 115, 126, 146, 157, 160, 167, 172, 180, 202, 212, 243, 245, 255, 256, 271, 286, 300, 304, 319, 324, 330, 340, 359, 380, 388, 389, 402, 406, 414, 419, 442, 458, 473, 474, 482, 498, 519, 575, 598, 609, 624, 637, 642, 704, 715, 734, 747, 753, 762, 784, 805, 976, 984, 1008, 1014, 1015, 1031, 1037, 1059, 1062, 1092, 1096, 1118, 1125, 1161, 1169, 1196], "ζ = 1/4*": [26, 30, 35, 43, 66, 71, 79, 86, 87, 98, 108, 125, 132, 145, 151, 155, 159, 175, 181, 207, 216, 219, 240, 251, 261, 276, 292, 300, 312, 323, 326, 328, 339, 359, 379, 381, 389, 394, 398, 411, 424, 439, 461, 465, 472, 486, 496, 520, 583, 603, 609, 628, 636, 644, 703, 715, 733, 745, 753, 766, 782, 800, 976, 981, 1011, 1012, 1017, 1032, 1036, 1058, 1065, 1089, 1102, 1116, 1128, 1151, 1177, 1194], "ζ = 1/2": [29, 32, 45, 68, 69, 70, 86, 91, 103, 106, 119, 119, 139, 140, 151, 151, 166, 176, 183, 195, 215, 222, 234, 253, 265, 268, 292, 298, 318, 322, 322, 343, 345, 358, 359, 373, 385, 390, 403, 411, 432, 436, 451, 460, 482, 483, 496, 519, 595, 605, 617, 622, 634, 642, 699, 724, 738, 741, 745, 774, 777, 796, 977, 977, 1012, 1013, 1016, 1033, 1035, 1058, 1069, 1090, 1104, 1112, 1134, 1142, 1186, 1189]}, "(0, 0, ζ)": {"ζ = 0": [0, 0, 0, 30, 44, 60, 72, 77, 86, 99, 109, 114, 126, 146, 157, 159, 167, 172, 180, 202, 213, 242, 245, 255, 256, 272, 286, 300, 304, 319, 328, 330, 340, 359, 378, 388, 389, 402, 406, 409, 418, 442, 456, 473, 474, 482, 498, 518, 575, 595, 619, 624, 637, 638, 704, 716, 737, 747, 752, 762, 778, 805, 976, 979, 1008, 1014, 1015, 1034, 1037, 1062, 1064, 1091, 1096, 1103, 1125, 1161, 1170, 1205], "ζ = 1/4*": [23, 28, 35, 45, 62, 70, 75, 81, 90, 98, 103, 114, 130, 137, 150, 162, 172, 181, 190, 199, 221, 228, 238, 257, 264, 275, 288, 295, 310, 319, 323, 332, 348, 355, 371, 381, 384, 397, 402, 412, 416, 436, 447, 471, 480, 486, 500, 508, 591, 599, 613, 625, 638, 656, 698, 717, 729, 745, 754, 760, 774, 807, 976, 980, 1008, 1014, 1016, 1031, 1036, 1060, 1066, 1081, 1100, 1113, 1126, 1163, 1173, 1198], "ζ = 1/2": [29, 32, 50, 63, 69, 71, 80, 80, 99, 102, 103, 124, 125, 133, 152, 162, 176, 178, 197, 205, 213, 232, 233, 260, 265, 291, 293, 294, 305, 306, 321, 338, 343, 352, 364, 376, 377, 397, 398, 411, 424, 430, 439, 471, 480, 491, 500, 501, 592, 608, 625, 630, 632, 665, 696, 718, 724, 734, 755, 760, 775, 809, 976, 981, 1008, 1015, 1018, 1029, 1035, 1059, 1071, 1072, 1103, 1118, 1128, 1170, 1179, 1182]}}, "density_of_states": {"bin_width_cm-1": 100, "percent_of_modes": [11, 13, 11, 13, 11, 5, 5, 8, 1, 3, 11, 7, 0]}, "mean_frequency_cm-1": 503, "mean_frequency_by_element_cm-1": {"Ag": 72, "Al": 483, "Si": 603, "O": 522}, "debye_temperature_of_the_mean_frequency_K": 964, "widest_gap_cm-1": 161, "branch_groups": [{"branches": 61, "range_cm-1": [0, 789], "kinetic_energy_percent": {"O": 58, "Si": 22}}, {"branches": 1, "range_cm-1": [796, 812], "kinetic_energy_percent": {"Si": 72, "O": 26}}, {"branches": 16, "range_cm-1": [973, 1219], "kinetic_energy_percent": {"O": 75, "Si": 23}}], "zero_point_energy_meV_per_atom": 93.5, "vibrational_free_energy_meV_per_atom": {"50 K": 93, "100 K": 91, "200 K": 82, "298 K": 67, "600 K": -10, "1000 K": -163}, "vibrational_entropy_J_per_K_mol_atoms": {"50 K": 2.1, "100 K": 5.5, "200 K": 12.0, "298 K": 17.6, "600 K": 30.8, "1000 K": 42.3}, "isochoric_heat_capacity_J_per_K_mol_atoms": {"50 K": 3.3, "100 K": 6.8, "200 K": 12.2, "298 K": 15.9, "600 K": 21.3, "1000 K": 23.5}, "isochoric_specific_heat_at_298_K_J_per_g_K": 0.594, "mean_on_site_force_constant_N_per_m": {"Ag": 47, "Al": 466, "Si": 772, "O": 377}, "rms_displacement_along_one_axis_at_298_K_Å": {"Ag": 0.173, "Al": 0.084, "Si": 0.083, "O": 0.118}, "rms_displacement_along_one_axis_at_0_K_Å": {"Ag": 0.054, "Al": 0.045, "Si": 0.043, "O": 0.062}, "rms_displacement_by_axis_at_298_K_Å": {"Ag": {"a": 0.193, "b": 0.169, "c": 0.203}, "Al": {"a": 0.078, "b": 0.091, "c": 0.079}, "Si": {"a": 0.088, "b": 0.076, "c": 0.082}, "O": {"a": 0.125, "b": 0.111, "c": 0.115}}}, "structure": {"cell": {"a": 7.18, "b": 7.504, "c": 7.762, "alpha": 114.36, "beta": 108.44, "gamma": 99.65}, "sites": [["Ag", "2i", 0.1583, 0.2852, 0.2653], ["Al", "2i", 0.2044, 0.8412, 0.1758], ["Si", "2i", 0.24, 0.1877, 0.8182], ["Si", "2i", 0.3094, 0.5874, 0.8043], ["Si", "2i", 0.3629, 0.8064, 0.5649], ["O", "2i", 0.0379, 0.1293, 0.8571], ["O", "2i", 0.1804, 0.703, 0.9202], ["O", "2i", 0.2264, 0.339, 0.7166], ["O", "2i", 0.262, 0.9798, 0.6606], ["O", "2i", 0.2812, 0.7174, 0.3182], ["O", "2i", 0.2783, 0.6095, 0.5969], ["O", "2i", 0.3855, 0.0952, 0.3071], ["O", "2i", 0.4433, 0.3113, 0.0425]], "relaxed_in": "r²SCAN", "starting_structure": "a calculated one from the Materials Project"}, "ground_state": {"method": "r²SCAN", "program": "dft", "energy_above_hull_meV_per_atom": 16, "magnetic_order": "none"}, "notes_on_the_results": {"notes": ["The zone's boundary is listed only where a wave doubles the cell. The softest mode there has 96% of its kinetic energy on Ag. Ag moves furthest."]}, "run_times": {"this_property": ["r²SCAN single point, 352 runs: from 9 s (26 atoms, 4×4×4 k-mesh) to 1.7 min (52 atoms, 32 k-points) on 16 vCPUs, summing to 2.4 h.", "r²SCAN DFPT permittivity and Born charges with their ground state (26 atoms, 36 k-points, further k-points of its own for the field's response): 21 s on 16 vCPUs (AMD EPYC).", "phonopy, phonon spectrum and thermal properties from given force constants (26 atoms): 47 s on 4 vCPUs (Intel Xeon).", "phonopy, phonon density of states from given force constants (26 atoms): 20 s on 4 vCPUs (Intel Xeon).", "phonopy, phonon dispersion from given force constants (26 atoms): 2 s on 4 vCPUs (Intel Xeon).", "Together these used 39 vCPU-hours."]}}